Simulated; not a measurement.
{"material": "amorphous Ge₂Sm₂O₇ on GaN", "family": "amorphous insulators on GaN and silicon carbide", "design": {"channel": "GaN", "host": "Sm", "guest": "Ge", "share": 0.5, "nitrogen": 0}, "what": "one periodic stack of amorphous Ge₂Sm₂O₇ and GaN(0001), with two interfaces", "formula": "Ga120Sm20Ge20H18N120O79", "method": "Quenched from the melt with the learned potential PET-MAD, and partly relaxed in r²SCAN (our DFT code) with the channel's inner planes held. The barriers use this stack's line-up, HSE06 edges for the channel, and dielectric-dependent PBE0 edges for the vibrating glass. The channel is two mirrored halves, whose backs are capped with hydrogen and face each other across a gap.", "check_against_measurements": {"summary": "Barriers for holes were compared with 18 photoemission values from three groups, mostly of simple oxides on GaN. A change of insulator within one group's values was 0.63 eV off, against 1.03 eV for predicting no change, but among the metal oxides alone it was hardly better than predicting no change. Barriers for electrons failed the same check (1.6 eV off, no better than no change), and oxynitrides, the interface's own dipole and the other properties are unchecked.", "properties": {"barrier for holes": {"bar": "missed, with an error in a change of 0.63 eV, where 0.5 was allowed and predicting no change gives 1.03", "least_change_taken_as_resolved": "0.65 eV"}}, "failed": {"barrier for electrons": "an error in a change of 1.63 eV, against a bar of 0.50 and 1.60 for predicting no change"}}, "known_limit": "Against 12 measured cases on GaN and SiC, ten of this method's conduction edges were within about 0.8 eV, as often high as low. MgO's was about 3 eV too low, and that of an oxide of Al and Ti 1.5 eV too high. So a change in the barrier for electrons between insulators was no better than predicting none. Where our DFT code holds a lanthanide's 4f shell in the core, it uses pslibrary's PAW files with an added f projector. That projector was set by agreement with VASP, so a repeat in VASP isn't wholly independent.", "caveats": ["The learned potential treated Sm as Y. DFT has Sm with its 4f shell in the core, so the edges leave out any 4f levels.", "By our own rule, a cell is partly crystallised if its cations' strongest Bragg peak is over half a perfect crystal's. Glassy ones have 0.15 to 0.4 of it, and some lie between.", "The hybrid's gaps of these glasses can miss those of real films by about 2 eV either way. Silica's is 9.9 eV against a measured 8.9 (Afanas'ev and Stesmans, 2000), and MgO's barriers on GaN are 2.3 eV for holes and 0.1 for electrons, against a measured 1.2 and 2.8 (Supardan and colleagues, 2019)."], "quench_ps": 13.8, "partly_crystallised": false, "strongest_bragg_peak_of_the_cations": 0.271, "barriers_ev": {"electrons": 1.574, "holes": 1.057}, "r2scan_gap_at_one_k_point_ev": 2.214, "largest_force_left_ev_angstrom": 0.682, "structure_from_learned_potential": {"lattice_angstrom": [[9.567, 5.524, 0.0], [-9.567, 5.524, 0.0], [0.0, 0.0, 45.843]], "sites_fractional": [["Ga", 0.9955, 0.4985, 0.6129], ["Ga", 0.1642, 0.8308, 0.6107], ["Ga", 0.0045, 0.9993, 0.6111], ["Ga", 0.1669, 0.3278, 0.611], ["Ga", 0.3339, 0.6699, 0.6144], ["Ga", 0.3329, 0.1636, 0.6109], ["Ga", 0.5001, 0.4988, 0.6159], ["Ga", 0.6661, 0.8326, 0.611], ["Ga", 0.5, 0.0018, 0.6066], ["Ga", 0.6699, 0.3369, 0.6134], ["Ga", 0.833, 0.6693, 0.6108], ["Ga", 0.833, 0.166, 0.611], ["N", 0.165, 0.6624, 0.5989], ["N", 0.3303, 0.9975, 0.5967], ["N", 0.1682, 0.1642, 0.5965], ["N", 0.334, 0.5009, 0.6006], ["N", 0.4992, 0.8313, 0.5971], ["N", 0.501, 0.3338, 0.5994], ["N", 0.6626, 0.6644, 0.5986], ["N", 0.836, 0.9993, 0.5984], ["N", 0.6704, 0.1726, 0.597], ["N", 0.8329, 0.502, 0.598], ["N", 0.9994, 0.8326, 0.5967], ["N", 0.0006, 0.3332, 0.5987], ["Ga", 0.1666, 0.6656, 0.556], ["Ga", 0.332, 0.9998, 0.5545], ["Ga", 0.1668, 0.1661, 0.5547], ["Ga", 0.3344, 0.5008, 0.5567], ["Ga", 0.4994, 0.8317, 0.5548], ["Ga", 0.5006, 0.3342, 0.5563], ["Ga", 0.6655, 0.6656, 0.5557], ["Ga", 0.8339, 0.9998, 0.5554], ["Ga", 0.6682, 0.1691, 0.5548], ["Ga", 0.8333, 0.5, 0.5556], ["Ga", 0.9999, 0.8333, 0.5548], ["Ga", 0.0003, 0.3338, 0.5556], ["N", 0.0, 0.5, 0.5414], ["N", 0.1667, 0.8333, 0.5414], ["N", 0.0, 0.0, 0.5414], ["N", 0.1667, 0.3333, 0.5414], ["N", 0.3333, 0.6667, 0.5414], ["N", 0.3333, 0.1667, 0.5414], ["N", 0.5, 0.5, 0.5414], ["N", 0.6667, 0.8333, 0.5414], ["N", 0.5, 0.0, 0.5414], ["N", 0.6667, 0.3333, 0.5414], ["N", 0.8333, 0.6667, 0.5414], ["N", 0.8333, 0.1667, 0.5414], ["Ga", 0.0, 0.5, 0.4987], ["Ga", 0.1667, 0.8333, 0.4987], ["Ga", 0.0, 0.0, 0.4987], ["Ga", 0.1667, 0.3333, 0.4987], ["Ga", 0.3333, 0.6667, 0.4987], ["Ga", 0.3333, 0.1667, 0.4987], ["Ga", 0.5, 0.5, 0.4987], ["Ga", 0.6667, 0.8333, 0.4987], ["Ga", 0.5, 0.0, 0.4987], ["Ga", 0.6667, 0.3333, 0.4987], ["Ga", 0.8333, 0.6667, 0.4987], ["Ga", 0.8333, 0.1667, 0.4987], ["N", 0.1667, 0.6667, 0.4848], ["N", 0.3333, 1.0, 0.4848], ["N", 0.1667, 0.1667, 0.4848], ["N", 0.3333, 0.5, 0.4848], ["N", 0.5, 0.8333, 0.4848], ["N", 0.5, 0.3333, 0.4848], ["N", 0.6667, 0.6667, 0.4848], ["N", 0.8333, 1.0, 0.4848], ["N", 0.6667, 0.1667, 0.4848], ["N", 0.8333, 0.5, 0.4848], ["N", 0.0, 0.8333, 0.4848], ["N", 1.0, 0.3333, 0.4848], ["Ga", 0.1667, 0.6667, 0.4421], ["Ga", 0.3333, 1.0, 0.4421], ["Ga", 0.1667, 0.1667, 0.4421], ["Ga", 0.3333, 0.5, 0.4421], ["Ga", 0.5, 0.8333, 0.4421], ["Ga", 0.5, 0.3333, 0.4421], ["Ga", 0.6667, 0.6667, 0.4421], ["Ga", 0.8333, 1.0, 0.4421], ["Ga", 0.6667, 0.1667, 0.4421], ["Ga", 0.8333, 0.5, 0.4421], ["Ga", 0.0, 0.8333, 0.4421], ["Ga", 1.0, 0.3333, 0.4421], ["N", 0.0, 0.5, 0.4281], ["N", 0.1667, 0.8333, 0.4281], ["N", 0.0, 0.0, 0.4281], ["N", 0.1667, 0.3333, 0.4281], ["N", 0.3333, 0.6667, 0.4281], ["N", 0.3333, 0.1667, 0.4281], ["N", 0.5, 0.5, 0.4281], ["N", 0.6667, 0.8333, 0.4281], ["N", 0.5, 0.0, 0.4281], ["N", 0.6667, 0.3333, 0.4281], ["N", 0.8333, 0.6667, 0.4281], ["N", 0.8333, 0.1667, 0.4281], ["Ga", 0.0, 0.5, 0.3854], ["Ga", 0.1667, 0.8333, 0.3854], ["Ga", 0.0, 0.0, 0.3854], ["Ga", 0.1667, 0.3333, 0.3854], ["Ga", 0.3333, 0.6667, 0.3854], ["Ga", 0.3333, 0.1667, 0.3854], ["Ga", 0.5, 0.5, 0.3854], ["Ga", 0.6667, 0.8333, 0.3854], ["Ga", 0.5, 0.0, 0.3854], ["Ga", 0.6667, 0.3333, 0.3854], ["Ga", 0.8333, 0.6667, 0.3854], ["Ga", 0.8333, 0.1667, 0.3854], ["N", 0.1667, 0.6667, 0.3715], ["N", 0.3333, 1.0, 0.3715], ["N", 0.1667, 0.1667, 0.3715], ["N", 0.3333, 0.5, 0.3715], ["N", 0.5, 0.8333, 0.3715], ["N", 0.5, 0.3333, 0.3715], ["N", 0.6667, 0.6667, 0.3715], ["N", 0.8333, 1.0, 0.3715], ["N", 0.6667, 0.1667, 0.3715], ["N", 0.8333, 0.5, 0.3715], ["N", 0.0, 0.8333, 0.3715], ["N", 1.0, 0.3333, 0.3715], ["H", 0.3333, 1.0, 0.3492], ["H", 0.1667, 0.1667, 0.3492], ["H", 0.3333, 0.5, 0.3492], ["H", 0.5, 0.8333, 0.3492], ["H", 0.6667, 0.6667, 0.3492], ["H", 0.6667, 0.1667, 0.3492], ["H", 0.8333, 0.5, 0.3492], ["H", 0.0, 0.8333, 0.3492], ["H", 1.0, 0.3333, 0.3492], ["Ga", 0.9955, 0.5029, 0.9984], ["Ga", 0.1601, 0.8354, 0.9984], ["Ga", 0.9978, 0.0073, 0.0019], ["Ga", 0.1694, 0.3395, 0.0013], ["Ga", 0.3361, 0.6736, 0.9967], ["Ga", 0.3304, 0.1679, 0.0018], ["Ga", 0.4962, 0.4986, 0.0009], ["Ga", 0.6631, 0.8348, 0.0016], ["Ga", 0.4985, 0.0068, 0.9998], ["Ga", 0.6647, 0.3356, 0.0008], ["Ga", 0.8205, 0.6646, 0.0007], ["Ga", 0.834, 0.171, 0.9998], ["N", 0.1657, 0.6696, 0.0117], ["N", 0.3285, 0.9986, 0.014], ["N", 0.1672, 0.172, 0.0152], ["N", 0.3333, 0.5066, 0.0136], ["N", 0.4978, 0.84, 0.0134], ["N", 0.4983, 0.333, 0.0149], ["N", 0.6589, 0.6669, 0.0152], ["N", 0.8297, 0.0039, 0.0145], ["N", 0.668, 0.1706, 0.0135], ["N", 0.8292, 0.5025, 0.0142], ["N", 0.9915, 0.8341, 0.0133], ["N", 0.0001, 0.3382, 0.0136], ["Ga", 0.1671, 0.667, 0.0552], ["Ga", 0.3325, 0.999, 0.0565], ["Ga", 0.1672, 0.1677, 0.0574], ["Ga", 0.3336, 0.5016, 0.0563], ["Ga", 0.4989, 0.8337, 0.0562], ["Ga", 0.5001, 0.3334, 0.0571], ["Ga", 0.6658, 0.6665, 0.0572], ["Ga", 0.8327, 0.0007, 0.0569], ["Ga", 0.667, 0.167, 0.0565], ["Ga", 0.8332, 0.5003, 0.0566], ["Ga", 0.9991, 0.8331, 0.0563], ["Ga", 0.0, 0.3343, 0.0564], ["N", 0.0, 0.5, 0.0706], ["N", 0.1667, 0.8333, 0.0706], ["N", 0.0, 0.0, 0.0706], ["N", 0.1667, 0.3333, 0.0706], ["N", 0.3333, 0.6667, 0.0706], ["N", 0.3333, 0.1667, 0.0706], ["N", 0.5, 0.5, 0.0706], ["N", 0.6667, 0.8333, 0.0706], ["N", 0.5, 0.0, 0.0706], ["N", 0.6667, 0.3333, 0.0706], ["N", 0.8333, 0.6667, 0.0706], ["N", 0.8333, 0.1667, 0.0706], ["Ga", 0.0, 0.5, 0.1133], ["Ga", 0.1667, 0.8333, 0.1133], ["Ga", 0.0, 0.0, 0.1133], ["Ga", 0.1667, 0.3333, 0.1133], ["Ga", 0.3333, 0.6667, 0.1133], ["Ga", 0.3333, 0.1667, 0.1133], ["Ga", 0.5, 0.5, 0.1133], ["Ga", 0.6667, 0.8333, 0.1133], ["Ga", 0.5, 0.0, 0.1133], ["Ga", 0.6667, 0.3333, 0.1133], ["Ga", 0.8333, 0.6667, 0.1133], ["Ga", 0.8333, 0.1667, 0.1133], ["N", 0.1667, 0.6667, 0.1273], ["N", 0.3333, 1.0, 0.1273], ["N", 0.1667, 0.1667, 0.1273], ["N", 0.3333, 0.5, 0.1273], ["N", 0.5, 0.8333, 0.1273], ["N", 0.5, 0.3333, 0.1273], ["N", 0.6667, 0.6667, 0.1273], ["N", 0.8333, 1.0, 0.1273], ["N", 0.6667, 0.1667, 0.1273], ["N", 0.8333, 0.5, 0.1273], ["N", 0.0, 0.8333, 0.1273], ["N", 1.0, 0.3333, 0.1273], ["Ga", 0.1667, 0.6667, 0.17], ["Ga", 0.3333, 1.0, 0.17], ["Ga", 0.1667, 0.1667, 0.17], ["Ga", 0.3333, 0.5, 0.17], ["Ga", 0.5, 0.8333, 0.17], ["Ga", 0.5, 0.3333, 0.17], ["Ga", 0.6667, 0.6667, 0.17], ["Ga", 0.8333, 1.0, 0.17], ["Ga", 0.6667, 0.1667, 0.17], ["Ga", 0.8333, 0.5, 0.17], ["Ga", 0.0, 0.8333, 0.17], ["Ga", 1.0, 0.3333, 0.17], ["N", 0.0, 0.5, 0.1839], ["N", 0.1667, 0.8333, 0.1839], ["N", 0.0, 0.0, 0.1839], ["N", 0.1667, 0.3333, 0.1839], ["N", 0.3333, 0.6667, 0.1839], ["N", 0.3333, 0.1667, 0.1839], ["N", 0.5, 0.5, 0.1839], ["N", 0.6667, 0.8333, 0.1839], ["N", 0.5, 0.0, 0.1839], ["N", 0.6667, 0.3333, 0.1839], ["N", 0.8333, 0.6667, 0.1839], ["N", 0.8333, 0.1667, 0.1839], ["Ga", 0.0, 0.5, 0.2266], ["Ga", 0.1667, 0.8333, 0.2266], ["Ga", 0.0, 0.0, 0.2266], ["Ga", 0.1667, 0.3333, 0.2266], ["Ga", 0.3333, 0.6667, 0.2266], ["Ga", 0.3333, 0.1667, 0.2266], ["Ga", 0.5, 0.5, 0.2266], ["Ga", 0.6667, 0.8333, 0.2266], ["Ga", 0.5, 0.0, 0.2266], ["Ga", 0.6667, 0.3333, 0.2266], ["Ga", 0.8333, 0.6667, 0.2266], ["Ga", 0.8333, 0.1667, 0.2266], ["N", 0.1667, 0.6667, 0.2406], ["N", 0.3333, 1.0, 0.2406], ["N", 0.1667, 0.1667, 0.2406], ["N", 0.3333, 0.5, 0.2406], ["N", 0.5, 0.8333, 0.2406], ["N", 0.5, 0.3333, 0.2406], ["N", 0.6667, 0.6667, 0.2406], ["N", 0.8333, 1.0, 0.2406], ["N", 0.6667, 0.1667, 0.2406], ["N", 0.8333, 0.5, 0.2406], ["N", 0.0, 0.8333, 0.2406], ["N", 1.0, 0.3333, 0.2406], ["H", 0.3333, 1.0, 0.2628], ["H", 0.1667, 0.1667, 0.2628], ["H", 0.3333, 0.5, 0.2628], ["H", 0.5, 0.8333, 0.2628], ["H", 0.6667, 0.6667, 0.2628], ["H", 0.6667, 0.1667, 0.2628], ["H", 0.8333, 0.5, 0.2628], ["H", 0.0, 0.8333, 0.2628], ["H", 1.0, 0.3333, 0.2628], ["O", 0.8422, 0.6966, 0.6507], ["Ge", 0.9231, 0.9897, 0.7179], ["Sm", 0.4965, 0.8825, 0.9246], ["O", 0.4626, 0.1335, 0.7121], ["O", 0.5788, 0.9826, 0.6969], ["O", 0.1487, 0.5248, 0.8533], ["O", 0.037, 0.1969, 0.788], ["O", 0.4692, 0.9594, 0.8771], ["O", 0.4602, 0.6732, 0.7825], ["O", 0.82, 0.9434, 0.7935], ["O", 0.9363, 0.3745, 0.8073], ["Sm", 0.6469, 0.8188, 0.7619], ["O", 0.0306, 0.9939, 0.7472], ["Sm", 0.2861, 0.0855, 0.7472], ["O", 0.0067, 0.1796, 0.8555], ["O", 0.2041, 0.6567, 0.8028], ["O", 0.4802, 0.4659, 0.9612], ["O", 0.2923, 0.2612, 0.7672], ["O", 0.4966, 0.9014, 0.8172], ["Sm", 0.9595, 0.6724, 0.9341], ["Ge", 0.3175, 0.6323, 0.6885], ["O", 0.2798, 0.418, 0.8143], ["O", 0.3662, 0.685, 0.957], ["O", 0.0413, 0.9897, 0.6517], ["Ge", 0.0547, 0.5364, 0.8211], ["Sm", 0.8473, 0.1491, 0.8175], ["O", 0.2055, 0.8412, 0.7519], ["Sm", 0.3983, 0.6626, 0.8269], ["O", 0.1855, 0.4608, 0.7572], ["Sm", 0.7194, 0.3624, 0.8063], ["O", 0.1731, 0.3442, 0.9598], ["O", 0.7009, 0.2164, 0.8419], ["O", 0.8498, 0.7863, 0.8552], ["Sm", 0.3505, 0.9372, 0.6821], ["O", 0.7834, 0.0021, 0.7309], ["O", 0.6607, 0.8496, 0.6521], ["Ge", 0.1656, 0.1541, 0.6709], ["Sm", 0.3841, 0.34, 0.8433], ["O", 0.0129, 0.057, 0.9629], ["O", 0.9562, 0.4606, 0.6526], ["O", 0.5104, 0.5026, 0.6562], ["O", 0.0351, 0.3467, 0.9125], ["O", 0.8081, 0.1423, 0.6518], ["O", 0.938, 0.598, 0.8286], ["Ge", 0.516, 0.0104, 0.7891], ["O", 0.8624, 0.1971, 0.9584], ["O", 0.329, 0.6775, 0.9004], ["O", 0.3562, 0.1275, 0.8535], ["O", 0.1254, 0.8397, 0.9591], ["Sm", 0.993, 0.3119, 0.6814], ["O", 0.6066, 0.4191, 0.8356], ["Ge", 0.0857, 0.7477, 0.7239], ["O", 0.3505, 0.019, 0.9164], ["Sm", 0.3463, 0.5128, 0.929], ["Sm", 0.8383, 0.3493, 0.9243], ["O", 0.1354, 0.2718, 0.6495], ["O", 0.6889, 0.1493, 0.9048], ["O", 0.4719, 0.6786, 0.7072], ["Sm", 0.2963, 0.688, 0.7587], ["O", 0.7308, 0.0045, 0.8554], ["O", 0.7632, 0.6356, 0.9603], ["Ge", 0.0029, 0.8162, 0.6703], ["Sm", 0.6515, 0.6814, 0.6855], ["Sm", 0.8675, 0.9571, 0.8801], ["O", 0.4943, 0.3043, 0.917], ["O", 0.4395, 0.1097, 0.781], ["O", 0.128, 0.9426, 0.8844], ["O", 0.8921, 0.8316, 0.9205], ["O", 0.3256, 0.1513, 0.9616], ["O", 0.1929, 0.464, 0.6916], ["O", 0.6616, 0.8358, 0.9617], ["O", 0.7019, 0.4996, 0.701], ["O", 0.5121, 0.0149, 0.6464], ["O", 0.8773, 0.8415, 0.696], ["O", 0.2242, 0.8037, 0.8606], ["Ge", 0.1812, 0.6498, 0.8813], ["O", 0.511, 0.0404, 0.9589], ["Ge", 0.7564, 0.5546, 0.7394], ["O", 0.6776, 0.361, 0.6541], ["O", 0.2737, 0.2132, 0.7017], ["Ge", 0.6154, 0.4638, 0.9376], ["Ge", 0.6416, 0.0881, 0.8685], ["O", 0.6421, 0.3242, 0.9593], ["Sm", 0.6855, 0.5822, 0.8679], ["O", 0.4983, 0.574, 0.854], ["Ge", 0.9976, 0.0211, 0.7842], ["Ge", 0.0979, 0.2787, 0.8849], ["Sm", 0.485, 0.3143, 0.6833], ["Ge", 0.0159, 0.2053, 0.945], ["O", 0.3239, 0.1575, 0.6514], ["O", 0.1359, 0.9033, 0.7012], ["O", 0.0398, 0.1296, 0.9113], ["Sm", 0.0481, 0.8254, 0.8391], ["O", 0.7585, 0.4985, 0.9123], ["O", 0.0144, 0.1314, 0.6949], ["O", 0.0242, 0.5912, 0.8987], ["O", 0.6759, 0.8645, 0.9075], ["O", 0.3477, 0.7146, 0.654], ["Sm", 0.6524, 0.1429, 0.7324], ["Ge", 0.3159, 0.9901, 0.8765], ["Ge", 0.2111, 0.3506, 0.7794], ["O", 0.686, 0.4046, 0.7599], ["O", 0.095, 0.9707, 0.8041], ["Ge", 0.8291, 0.4659, 0.6783], ["O", 0.8219, 0.3348, 0.703], ["O", 0.6938, 0.672, 0.7386], ["Sm", 0.1433, 0.009, 0.9311], ["O", 0.9382, 0.645, 0.7468], ["O", 0.155, 0.8289, 0.6505], ["O", 0.2487, 0.7298, 0.7085], ["O", 0.5938, 0.6014, 0.9164], ["O", 0.9736, 0.6487, 0.6906], ["Ge", 0.7195, 0.7692, 0.9338], ["O", 0.5105, 0.9218, 0.7554], ["Ge", 0.6489, 0.9975, 0.6631], ["O", 0.9553, 0.5024, 0.9597], ["O", 0.6971, 0.1514, 0.7831], ["O", 0.2768, 0.3658, 0.887], ["Ge", 0.4696, 0.1651, 0.941]]}, "structure_after_r2scan": {"lattice_angstrom": [[9.567, 5.524, 0.0], [-9.567, 5.524, 0.0], [0.0, 0.0, 45.843]], "sites_fractional": [["Ga", 0.9996, 0.5005, 0.6124], ["Ga", 0.1666, 0.8321, 0.6104], ["Ga", 0.0067, 0.0002, 0.6109], ["Ga", 0.1695, 0.3295, 0.6108], ["Ga", 0.3374, 0.6728, 0.6158], ["Ga", 0.3347, 0.1649, 0.6104], ["Ga", 0.5024, 0.5005, 0.6148], ["Ga", 0.6695, 0.8355, 0.6106], ["Ga", 0.5032, 0.004, 0.6066], ["Ga", 0.6732, 0.3381, 0.6124], ["Ga", 0.836, 0.6704, 0.6104], ["Ga", 0.8378, 0.1694, 0.611], ["N", 0.1696, 0.6646, 0.599], ["N", 0.3331, 0.9989, 0.5965], ["N", 0.17, 0.1652, 0.5962], ["N", 0.3358, 0.5036, 0.6005], ["N", 0.501, 0.8324, 0.5974], ["N", 0.5033, 0.3348, 0.5988], ["N", 0.6661, 0.667, 0.5983], ["N", 0.8392, 0.0018, 0.5981], ["N", 0.6739, 0.1736, 0.5966], ["N", 0.8366, 0.5039, 0.5975], ["N", 0.0021, 0.8342, 0.5963], ["N", 0.0039, 0.3354, 0.5982], ["Ga", 0.1675, 0.6658, 0.5561], ["Ga", 0.3323, 0.9999, 0.5545], ["Ga", 0.1669, 0.1663, 0.5546], ["Ga", 0.3344, 0.5015, 0.5567], ["Ga", 0.4992, 0.8315, 0.5551], ["Ga", 0.5009, 0.3342, 0.556], ["Ga", 0.6661, 0.6661, 0.5557], ["Ga", 0.8344, 0.0003, 0.5553], ["Ga", 0.6686, 0.169, 0.5547], ["Ga", 0.8338, 0.5003, 0.5553], ["Ga", 0.0002, 0.8335, 0.5546], ["Ga", 0.0006, 0.3339, 0.5555], ["N", 0.0, 0.5, 0.5414], ["N", 0.1667, 0.8333, 0.5414], ["N", 0.0, 0.0, 0.5414], ["N", 0.1667, 0.3333, 0.5414], ["N", 0.3333, 0.6667, 0.5414], ["N", 0.3333, 0.1667, 0.5414], ["N", 0.5, 0.5, 0.5414], ["N", 0.6667, 0.8333, 0.5414], ["N", 0.5, 0.0, 0.5414], ["N", 0.6667, 0.3333, 0.5414], ["N", 0.8333, 0.6667, 0.5414], ["N", 0.8333, 0.1667, 0.5414], ["Ga", 0.0, 0.5, 0.4987], ["Ga", 0.1667, 0.8333, 0.4987], ["Ga", 0.0, 0.0, 0.4987], ["Ga", 0.1667, 0.3333, 0.4987], ["Ga", 0.3333, 0.6667, 0.4987], ["Ga", 0.3333, 0.1667, 0.4987], ["Ga", 0.5, 0.5, 0.4987], ["Ga", 0.6667, 0.8333, 0.4987], ["Ga", 0.5, 0.0, 0.4987], ["Ga", 0.6667, 0.3333, 0.4987], ["Ga", 0.8333, 0.6667, 0.4987], ["Ga", 0.8333, 0.1667, 0.4987], ["N", 0.1667, 0.6667, 0.4848], ["N", 0.3333, 1.0, 0.4848], ["N", 0.1667, 0.1667, 0.4848], ["N", 0.3333, 0.5, 0.4848], ["N", 0.5, 0.8333, 0.4848], ["N", 0.5, 0.3333, 0.4848], ["N", 0.6667, 0.6667, 0.4848], ["N", 0.8333, 1.0, 0.4848], ["N", 0.6667, 0.1667, 0.4848], ["N", 0.8333, 0.5, 0.4848], ["N", 0.0, 0.8333, 0.4848], ["N", 1.0, 0.3333, 0.4848], ["Ga", 0.1667, 0.6667, 0.4421], ["Ga", 0.3333, 1.0, 0.4421], ["Ga", 0.1667, 0.1667, 0.4421], ["Ga", 0.3333, 0.5, 0.4421], ["Ga", 0.5, 0.8333, 0.4421], ["Ga", 0.5, 0.3333, 0.4421], ["Ga", 0.6667, 0.6667, 0.4421], ["Ga", 0.8333, 1.0, 0.4421], ["Ga", 0.6667, 0.1667, 0.4421], ["Ga", 0.8333, 0.5, 0.4421], ["Ga", 0.0, 0.8333, 0.4421], ["Ga", 1.0, 0.3333, 0.4421], ["N", 0.0, 0.5, 0.4281], ["N", 0.1667, 0.8333, 0.4281], ["N", 0.0, 0.0, 0.4281], ["N", 0.1667, 0.3333, 0.4281], ["N", 0.3333, 0.6667, 0.4281], ["N", 0.3333, 0.1667, 0.4281], ["N", 0.5, 0.5, 0.4281], ["N", 0.6667, 0.8333, 0.4281], ["N", 0.5, 0.0, 0.4281], ["N", 0.6667, 0.3333, 0.4281], ["N", 0.8333, 0.6667, 0.4281], ["N", 0.8333, 0.1667, 0.4281], ["Ga", 0.0, 0.5, 0.3854], ["Ga", 0.1667, 0.8333, 0.3854], ["Ga", 0.0, 0.0, 0.3854], ["Ga", 0.1667, 0.3333, 0.3854], ["Ga", 0.3333, 0.6667, 0.3854], ["Ga", 0.3333, 0.1667, 0.3854], ["Ga", 0.5, 0.5, 0.3854], ["Ga", 0.6667, 0.8333, 0.3854], ["Ga", 0.5, 0.0, 0.3854], ["Ga", 0.6667, 0.3333, 0.3854], ["Ga", 0.8333, 0.6667, 0.3854], ["Ga", 0.8333, 0.1667, 0.3854], ["N", 0.1667, 0.6667, 0.3715], ["N", 0.3333, 1.0, 0.3715], ["N", 0.1667, 0.1667, 0.3715], ["N", 0.3333, 0.5, 0.3715], ["N", 0.5, 0.8333, 0.3715], ["N", 0.5, 0.3333, 0.3715], ["N", 0.6667, 0.6667, 0.3715], ["N", 0.8333, 1.0, 0.3715], ["N", 0.6667, 0.1667, 0.3715], ["N", 0.8333, 0.5, 0.3715], ["N", 0.0, 0.8333, 0.3715], ["N", 1.0, 0.3333, 0.3715], ["H", 0.3333, 1.0, 0.3492], ["H", 0.1667, 0.1667, 0.3492], ["H", 0.3333, 0.5, 0.3492], ["H", 0.5, 0.8333, 0.3492], ["H", 0.6667, 0.6667, 0.3492], ["H", 0.6667, 0.1667, 0.3492], ["H", 0.8333, 0.5, 0.3492], ["H", 0.0, 0.8333, 0.3492], ["H", 1.0, 0.3333, 0.3492], ["Ga", 0.9952, 0.4977, 0.9987], ["Ga", 0.16, 0.8309, 0.0009], ["Ga", 0.9972, 0.0005, 0.002], ["Ga", 0.1675, 0.3325, 0.0013], ["Ga", 0.3338, 0.6674, 0.9968], ["Ga", 0.3306, 0.1635, 0.0023], ["Ga", 0.4964, 0.4949, 0.0016], ["Ga", 0.6635, 0.8308, 0.001], ["Ga", 0.499, 0.0035, 0.0005], ["Ga", 0.6646, 0.3315, 0.0011], ["Ga", 0.8208, 0.6615, 0.0003], ["Ga", 0.8343, 0.1658, 0.9999], ["N", 0.1654, 0.6641, 0.0126], ["N", 0.33, 0.9958, 0.0149], ["N", 0.1663, 0.1663, 0.0154], ["N", 0.3318, 0.501, 0.0137], ["N", 0.4976, 0.8352, 0.0132], ["N", 0.4982, 0.3289, 0.0154], ["N", 0.6592, 0.6639, 0.0153], ["N", 0.8295, 0.9992, 0.0146], ["N", 0.6693, 0.1676, 0.0139], ["N", 0.8289, 0.4995, 0.0142], ["N", 0.9896, 0.8294, 0.0144], ["N", 0.9997, 0.3331, 0.0138], ["Ga", 0.1669, 0.6659, 0.0556], ["Ga", 0.3329, 0.999, 0.057], ["Ga", 0.1669, 0.167, 0.0574], ["Ga", 0.3332, 0.5009, 0.0563], ["Ga", 0.499, 0.8332, 0.056], ["Ga", 0.5002, 0.333, 0.0573], ["Ga", 0.6662, 0.6665, 0.0571], ["Ga", 0.8326, 0.0001, 0.0568], ["Ga", 0.6674, 0.1669, 0.0566], ["Ga", 0.8332, 0.5003, 0.0565], ["Ga", 0.9983, 0.8325, 0.0567], ["Ga", 0.9999, 0.3337, 0.0563], ["N", 0.0, 0.5, 0.0706], ["N", 0.1667, 0.8333, 0.0706], ["N", 0.0, 0.0, 0.0706], ["N", 0.1667, 0.3333, 0.0706], ["N", 0.3333, 0.6667, 0.0706], ["N", 0.3333, 0.1667, 0.0706], ["N", 0.5, 0.5, 0.0706], ["N", 0.6667, 0.8333, 0.0706], ["N", 0.5, 0.0, 0.0706], ["N", 0.6667, 0.3333, 0.0706], ["N", 0.8333, 0.6667, 0.0706], ["N", 0.8333, 0.1667, 0.0706], ["Ga", 0.0, 0.5, 0.1133], ["Ga", 0.1667, 0.8333, 0.1133], ["Ga", 0.0, 0.0, 0.1133], ["Ga", 0.1667, 0.3333, 0.1133], ["Ga", 0.3333, 0.6667, 0.1133], ["Ga", 0.3333, 0.1667, 0.1133], ["Ga", 0.5, 0.5, 0.1133], ["Ga", 0.6667, 0.8333, 0.1133], ["Ga", 0.5, 0.0, 0.1133], ["Ga", 0.6667, 0.3333, 0.1133], ["Ga", 0.8333, 0.6667, 0.1133], ["Ga", 0.8333, 0.1667, 0.1133], ["N", 0.1667, 0.6667, 0.1273], ["N", 0.3333, 1.0, 0.1273], ["N", 0.1667, 0.1667, 0.1273], ["N", 0.3333, 0.5, 0.1273], ["N", 0.5, 0.8333, 0.1273], ["N", 0.5, 0.3333, 0.1273], ["N", 0.6667, 0.6667, 0.1273], ["N", 0.8333, 1.0, 0.1273], ["N", 0.6667, 0.1667, 0.1273], ["N", 0.8333, 0.5, 0.1273], ["N", 0.0, 0.8333, 0.1273], ["N", 1.0, 0.3333, 0.1273], ["Ga", 0.1667, 0.6667, 0.17], ["Ga", 0.3333, 1.0, 0.17], ["Ga", 0.1667, 0.1667, 0.17], ["Ga", 0.3333, 0.5, 0.17], ["Ga", 0.5, 0.8333, 0.17], ["Ga", 0.5, 0.3333, 0.17], ["Ga", 0.6667, 0.6667, 0.17], ["Ga", 0.8333, 1.0, 0.17], ["Ga", 0.6667, 0.1667, 0.17], ["Ga", 0.8333, 0.5, 0.17], ["Ga", 0.0, 0.8333, 0.17], ["Ga", 1.0, 0.3333, 0.17], ["N", 0.0, 0.5, 0.1839], ["N", 0.1667, 0.8333, 0.1839], ["N", 0.0, 0.0, 0.1839], ["N", 0.1667, 0.3333, 0.1839], ["N", 0.3333, 0.6667, 0.1839], ["N", 0.3333, 0.1667, 0.1839], ["N", 0.5, 0.5, 0.1839], ["N", 0.6667, 0.8333, 0.1839], ["N", 0.5, 0.0, 0.1839], ["N", 0.6667, 0.3333, 0.1839], ["N", 0.8333, 0.6667, 0.1839], ["N", 0.8333, 0.1667, 0.1839], ["Ga", 0.0, 0.5, 0.2266], ["Ga", 0.1667, 0.8333, 0.2266], ["Ga", 0.0, 0.0, 0.2266], ["Ga", 0.1667, 0.3333, 0.2266], ["Ga", 0.3333, 0.6667, 0.2266], ["Ga", 0.3333, 0.1667, 0.2266], ["Ga", 0.5, 0.5, 0.2266], ["Ga", 0.6667, 0.8333, 0.2266], ["Ga", 0.5, 0.0, 0.2266], ["Ga", 0.6667, 0.3333, 0.2266], ["Ga", 0.8333, 0.6667, 0.2266], ["Ga", 0.8333, 0.1667, 0.2266], ["N", 0.1667, 0.6667, 0.2406], ["N", 0.3333, 1.0, 0.2406], ["N", 0.1667, 0.1667, 0.2406], ["N", 0.3333, 0.5, 0.2406], ["N", 0.5, 0.8333, 0.2406], ["N", 0.5, 0.3333, 0.2406], ["N", 0.6667, 0.6667, 0.2406], ["N", 0.8333, 1.0, 0.2406], ["N", 0.6667, 0.1667, 0.2406], ["N", 0.8333, 0.5, 0.2406], ["N", 0.0, 0.8333, 0.2406], ["N", 1.0, 0.3333, 0.2406], ["H", 0.3333, 1.0, 0.2628], ["H", 0.1667, 0.1667, 0.2628], ["H", 0.3333, 0.5, 0.2628], ["H", 0.5, 0.8333, 0.2628], ["H", 0.6667, 0.6667, 0.2628], ["H", 0.6667, 0.1667, 0.2628], ["H", 0.8333, 0.5, 0.2628], ["H", 0.0, 0.8333, 0.2628], ["H", 1.0, 0.3333, 0.2628], ["O", 0.848, 0.6962, 0.6501], ["Ge", 0.9217, 0.9896, 0.717], ["Sm", 0.4945, 0.8666, 0.9269], ["O", 0.4639, 0.134, 0.7119], ["O", 0.5912, 0.9883, 0.6966], ["O", 0.1021, 0.4643, 0.8544], ["O", 0.0347, 0.1903, 0.7858], ["O", 0.4507, 0.9087, 0.8748], ["O", 0.457, 0.6899, 0.7888], ["O", 0.8243, 0.9232, 0.7914], ["O", 0.9109, 0.3453, 0.8038], ["Sm", 0.6304, 0.8034, 0.7591], ["O", 0.0336, 0.9956, 0.745], ["Sm", 0.2861, 0.0969, 0.7471], ["O", 0.9856, 0.1566, 0.8554], ["O", 0.143, 0.6361, 0.8059], ["O", 0.4824, 0.4582, 0.9625], ["O", 0.3074, 0.2848, 0.7702], ["O", 0.3945, 0.8799, 0.8125], ["Sm", 0.9673, 0.6592, 0.9328], ["Ge", 0.3283, 0.6379, 0.6912], ["O", 0.2567, 0.4322, 0.8132], ["O", 0.3596, 0.6695, 0.9571], ["O", 0.0424, 0.9872, 0.6513], ["Ge", 0.0107, 0.4925, 0.8241], ["Sm", 0.8354, 0.1218, 0.8161], ["O", 0.1958, 0.8457, 0.7529], ["Sm", 0.3898, 0.6768, 0.8347], ["O", 0.1738, 0.458, 0.7544], ["Sm", 0.6859, 0.3246, 0.8037], ["O", 0.1681, 0.3213, 0.9603], ["O", 0.6762, 0.1802, 0.842], ["O", 0.8817, 0.7764, 0.8514], ["Sm", 0.3557, 0.9338, 0.6828], ["O", 0.7875, 0.0056, 0.7315], ["O", 0.6685, 0.8579, 0.6513], ["Ge", 0.1652, 0.1522, 0.6701], ["Sm", 0.3659, 0.3437, 0.8388], ["O", 0.0075, 0.0346, 0.9625], ["O", 0.9674, 0.4685, 0.6521], ["O", 0.5139, 0.5057, 0.6546], ["O", 0.0323, 0.321, 0.9138], ["O", 0.8178, 0.1524, 0.6516], ["O", 0.8881, 0.5454, 0.8327], ["Ge", 0.4912, 0.9971, 0.786], ["O", 0.8597, 0.1761, 0.9587], ["O", 0.3037, 0.6336, 0.8983], ["O", 0.2291, 0.0002, 0.8586], ["O", 0.1222, 0.8297, 0.9628], ["Sm", 0.0105, 0.3255, 0.6841], ["O", 0.5784, 0.3831, 0.835], ["Ge", 0.0863, 0.7476, 0.7237], ["O", 0.3774, 0.0223, 0.9149], ["Sm", 0.3391, 0.4864, 0.9282], ["Sm", 0.827, 0.3241, 0.924], ["O", 0.1341, 0.2688, 0.6487], ["O", 0.6787, 0.1109, 0.9032], ["O", 0.4842, 0.6936, 0.7104], ["Sm", 0.2749, 0.6885, 0.7654], ["O", 0.6922, 0.9515, 0.8506], ["O", 0.7645, 0.6307, 0.9602], ["Ge", 0.0074, 0.816, 0.67], ["Sm", 0.6548, 0.6838, 0.6846], ["Sm", 0.8577, 0.9299, 0.8768], ["O", 0.4859, 0.2976, 0.9183], ["O", 0.463, 0.1368, 0.7793], ["O", 0.1499, 0.8134, 0.9056], ["O", 0.8888, 0.8155, 0.9182], ["O", 0.3275, 0.14, 0.9624], ["O", 0.2293, 0.4639, 0.6893], ["O", 0.6616, 0.8268, 0.961], ["O", 0.7106, 0.5026, 0.699], ["O", 0.5208, 0.0224, 0.6461], ["O", 0.881, 0.8407, 0.6961], ["O", 0.2063, 0.7404, 0.8582], ["Ge", 0.1452, 0.5957, 0.8824], ["O", 0.5163, 0.0368, 0.9602], ["Ge", 0.7601, 0.5435, 0.7376], ["O", 0.6854, 0.3634, 0.6526], ["O", 0.2701, 0.2107, 0.7015], ["Ge", 0.6134, 0.4561, 0.9377], ["Ge", 0.6241, 0.0491, 0.8677], ["O", 0.6396, 0.316, 0.9597], ["Sm", 0.7036, 0.5608, 0.8646], ["O", 0.5026, 0.5665, 0.8525], ["Ge", 0.0006, 0.0159, 0.7821], ["Ge", 0.0853, 0.2566, 0.884], ["Sm", 0.4875, 0.3156, 0.683], ["Ge", 0.0119, 0.182, 0.9445], ["O", 0.3228, 0.1579, 0.6507], ["O", 0.1378, 0.9026, 0.701], ["O", 0.0374, 0.1068, 0.9098], ["Sm", 0.0757, 0.807, 0.828], ["O", 0.7507, 0.4824, 0.9122], ["O", 0.014, 0.1288, 0.6938], ["O", 0.9845, 0.525, 0.8982], ["O", 0.67, 0.8454, 0.9065], ["O", 0.3561, 0.7201, 0.6561], ["Sm", 0.6599, 0.153, 0.7328], ["Ge", 0.2892, 0.9141, 0.8803], ["Ge", 0.201, 0.3542, 0.7783], ["O", 0.6877, 0.3839, 0.7548], ["O", 0.1236, 0.9896, 0.7987], ["Ge", 0.8357, 0.4697, 0.6766], ["O", 0.8286, 0.3439, 0.7024], ["O", 0.6873, 0.6513, 0.7391], ["Sm", 0.1529, 0.9931, 0.9308], ["O", 0.9399, 0.6367, 0.7464], ["O", 0.1575, 0.828, 0.65], ["O", 0.2414, 0.718, 0.7108], ["O", 0.5917, 0.589, 0.9165], ["O", 0.978, 0.6508, 0.6903], ["Ge", 0.719, 0.756, 0.9333], ["O", 0.4865, 0.9113, 0.7527], ["Ge", 0.6595, 0.0073, 0.6626], ["O", 0.9551, 0.4823, 0.9603], ["O", 0.6795, 0.1102, 0.7831], ["O", 0.2645, 0.342, 0.8839], ["Ge", 0.4724, 0.1594, 0.9415]]}, "definitions": "The barrier for holes is the channel's valence edge less the insulator's, and that for electrons is the insulator's conduction edge less the channel's. By our own rule, the glass's valence edge passes over one filled level for every 20 anions, which in oxides usually puts it 0.2 to 0.7 eV under the highest, and with nitrogen can put it further. Its conduction edge passes over up to as many empty levels that are spread over fewer than ten atoms.", "run_times": ["r²SCAN and HSE06 on the channel's crystal in our DFT code (4 atoms): 11 s on 16 vCPUs (Intel Xeon).", "melt, quench and vibrations of the glass with PET-MAD, 6 runs (99 atoms): 1,603 to 1,769 s each on 4 vCPUs (AMD EPYC).", "r²SCAN relaxation of the glass in our DFT code, 6 runs (99 atoms): 178 to 341 s each on 16 vCPUs (AMD EPYC, Intel Xeon).", "levels of the glass in our DFT code, once with HSE06 and twice with dielectric-dependent PBE0, 6 runs (99 atoms): 287 to 642 s each on 16 vCPUs (AMD EPYC, Intel Xeon).", "melt and quench of the insulator on the channel with PET-MAD, 10 runs (287 atoms): 807 to 1,542 s each on 16 vCPUs (AMD EPYC, Intel Xeon).", "r²SCAN relaxation of the stack in our DFT code, 10 runs (377 atoms): 390 to 853 s each on 16 vCPUs (AMD EPYC, Intel Xeon)."]}